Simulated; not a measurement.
{"step": "Ir(EtCp)(chd)* + O* → Ir(cyclo[C(CH2CH2)CHCHCHCH])(chd)* + OH*", "abbreviations": {"EtCp": "ethylcyclopentadienyl, C7H9", "chd": "1,3-cyclohexadiene, C6H8"}, "face": "Ir(100)", "about": "Part of a network of reactions for the thermal atomic layer deposition of Ir on itself. The slab was cut from the crystal at rev-vdW-DF2's lattice (a = 3.859 Å), and is 7.7 Å thick, with its lowest 60% of atoms held. In rev-vdW-DF2 its surface energy is 22% above that of the lowest face that was tried, (111). In rev-vdW-DF2's tests of this slab with Cl, CO and an adatom, a finer k-mesh than the energies' moved an energy of adsorption by up to 0.009 eV (0.5%), a wider cell (where the site was the same) by 0.02 eV (0.9%), and more held layers by 0.06 eV (3.3%), where the percentages are of those energies' mean size. This face is as it was cut. A real clean Ir(100) takes on a denser, nearly hexagonal top layer, which many adsorbates undo, and which wasn't calculated.", "method": "Plane-wave PAW DFT in our DFT code. rev-vdW-DF2 made the structures and vibrations, from starts that learned potentials proposed, and r²SCAN+rVV10, optB88-vdW and RPBE are single points on those structures. optB88-vdW is close kin to rev-vdW-DF2, so their agreement shows little, and RPBE has no dispersion, so it binds large fragments too weakly. A star marks what is adsorbed. Each fragment is alone in its cell on a clean face, where a film that grows is crowded and rough. Energies are electronic, with no zero-point energy unless they say so. The slab is Ir125, with its lowest 75 atoms held, in a cell of 1.86 nm² by 30 Å, with a dipole correction. Its k-mesh is 2×2 shifted for structures and 3×3 shifted for energies, which are extrapolated from a Gaussian smearing of 0.2 eV. Each energy had a search for lower electronic states. rev-vdW-DF2's also tested for a magnet, and the other methods have spin only where it found one. Wavenumbers are with the slab held still, so by the reduced mass the stretch of a bond to one of its atoms is too low, by up to about half where that atom is much the lighter. Reactants and products are each at their lowest found, and apart, from runs that aren't among those timed here. For a metal complex that any cycle doses, a whole silane, H2, O2, O3 and N2O, that is only among the forms in which it lands from the gas. Atoms count as bonded within 1.22 times the sum of their covalent radii plus 0.1 Å, and hollows of different stacking aren't told apart.", "search": "The learned potential PET-MAD began 36 scans and 80 guesses with the bonds half made, and refined the lowest. Another learned potential climbed from 32 copies of the lowest tops. DFT tried 2 of the lowest paths, and a lower one may exist. Moves between sites and conformers are taken to be faster than the step. One calculator jumped between all these structures, which is the likely cause of any warning on its trajectory's energy.", "known_errors": ["Against 15 barriers of small molecules on Ru, Rh, Ir and NiAl, derived from measurements (three are those of functionals that match molecular beams, one of them RPBE), the mean absolute error was 0.41 eV (46% of the mean size) in rev-vdW-DF2, 0.50 (55%) in r²SCAN+rVV10, 0.35 (39%) in optB88-vdW and 0.16 (18%) in RPBE. On average rev-vdW-DF2 put the 7 from the gas 0.56 eV (77%) too low, the 5 splittings on the surface 0.29 eV (31%) too low and the 3 recombinations 0.28 eV (22%) too high. In rev-vdW-DF2, 29 differences between them of over 0.2 eV (0.87 on average) were 58% off, and 86% had the right sign. So rev-vdW-DF2 missed our pass mark (0.2 eV and 25%, with differences under 50% off and 85% right in sign). RPBE met it. Trends between faces are barely tested. No measured case had a halogen, a precursor or a large ligand, or was on Mo or a silicide.", "In all 26 whole reactions that were checked against tabulated enthalpies (of metal halides, carbonyls and RuO₄), all four methods put the way from the gaseous precursor to the film too far uphill, by a mean 1.6 to 1.9 eV a molecule (47% to 57% of the mean size). Their spread doesn't show this error, and how it's shared among the steps is unknown.", "A random 162 steps were searched again on PET-MAD alone, about three times as hard and from another seed. In rev-vdW-DF2 its top was over 0.1 eV lower (about 14% of a typical barrier) in 24, and that much higher in 11. Only 10 of the lower ones were converged saddles that lead to the products, and those were at most 0.5 eV lower.", "As a test of the program alone, VASP made r²SCAN+rVV10 single points on the same structures for 1099 steps of smaller fragments without spin. Its barriers differed from our DFT code's by a mean 0.004 eV (0.6% of their mean size), and by at most 0.03."], "outcome": "The top is a saddle that was converged on DFT's forces, with a negative curvature along its mode. DFT relaxations from its two sides gave the structures before and after it. Those could stop at 0.05 eV/Å, so either may be a shelf and no true minimum.", "top_above_the_reactants_eV": {"r²SCAN+rVV10": 1.0, "optB88-vdW": 1.35, "RPBE": 1.78}, "reaction_energy_eV": {"rev-vdW-DF2": -4.2, "r²SCAN+rVV10": -4.7, "optB88-vdW": -3.94, "RPBE": -2.49, "range": "2.21 eV, 58% of their mean size (0.76 eV without RPBE)", "signs": "agree"}, "rates": {"about": "By transition-state theory, at kT/h over the highest in free energy of the top and the two sides, with no tunnelling, diffusion or count of equivalent paths. Where two fragments meet, a constant is per site, and is to be multiplied by both coverages. The adsorbate's atoms vibrate harmonically on a rigid slab, with imaginary modes and those under 50 cm⁻¹ raised to that, which understates the entropy of what is loosely bound.", "°C": [200, 300, 400], "forward": {"rev-vdW-DF2_zero_point_change_to_the_top_eV": -0.22, "rev-vdW-DF2_prefactor_over_the_top_at_300_°C_per_s": "1.0e+12", "log10_rate_constant_per_s": {"rev-vdW-DF2": [2.3, 4.0, 5.3], "r²SCAN+rVV10": [3.6, 5.1, 6.2], "optB88-vdW": [-0.2, 2.0, 3.5], "RPBE": [-4.7, -1.7, 0.4], "range": [8.3, 6.8, 5.8], "range_without_RPBE": [3.8, 3.1, 2.7]}}, "backward": {"rev-vdW-DF2_zero_point_change_to_the_top_eV": -0.18, "rev-vdW-DF2_prefactor_over_the_top_at_300_°C_per_s": "1.1e+15", "log10_rate_constant_per_s": {"rev-vdW-DF2": [-39.8, -30.1, -23.3], "r²SCAN+rVV10": [-43.9, -33.5, -26.2], "optB88-vdW": [-39.6, -30.0, -23.2], "RPBE": [-28.6, -20.9, -15.5], "range": [15.3, 12.6, 10.7], "range_without_RPBE": [4.3, 3.5, 3.0]}}}, "in_rev-vdW-DF2": {"apart": {"Ir(EtCp)(chd)*": "C to 1 Ir (×2)", "O*": "O to 2 Ir", "Ir(cyclo[C(CH2CH2)CHCHCHCH])(chd)*": "Ir to 4 Ir; C to 1 Ir (×8)", "OH*": "O to 2 Ir"}, "along_the_path": {"before": {"eV_against_the_top_on_the_structures_mesh": -0.9, "forming_H4–O32_Å": 2.95, "bonded": "C to 1 Ir (×5); O to 2 Ir"}, "top": {"eV_against_the_top_on_the_structures_mesh": 0.0, "parting_C2–H4_Å": 1.37, "forming_H4–O32_Å": 1.35, "bonded": "C to 1 Ir (×6); O to 2 Ir"}, "after": {"eV_against_the_top_on_the_structures_mesh": -1.11, "parting_C2–H4_Å": 2.81, "forming_H4–O32_Å": 0.98, "bonded": "C to 1 Ir (×5); O to 2 Ir"}}, "at_the_top": {"bonds_to_the_slab_Å": {"C2–Ir(s)": [2.32], "C9–Ir(s)": [2.17], "C10–Ir(s)": [2.45], "C12–Ir(s)": [2.4], "C14–Ir(s)": [2.24], "C16–Ir(s)": [2.17], "O32–Ir(s)": [2.01, 2.01]}, "own_bonds_Å": {"C2–H4": 1.37, "C2–C6": 1.54, "C6–C9": 1.54, "Ir1–C10": 2.28, "C9–C10": 1.5, "Ir1–C12": 2.21, "C10–C12": 1.47, "Ir1–C14": 2.3, "C12–C14": 1.49, "C9–C16": 1.53, "C14–C16": 1.51, "Ir1–C18": 2.1, "Ir1–C20": 2.09, "C18–C20": 1.45, "Ir1–C22": 2.14, "C20–C22": 1.44, "C22–C24": 1.51, "C24–C27": 1.54, "Ir1–C30": 2.15, "C18–C30": 1.43, "C27–C30": 1.51}, "bader_charge_e": -0.54, "bader_charges_e": {"Ir1": 0.49, "C2": -0.28, "C6": 0.07, "C9": -0.09, "C10": -0.2, "C12": -0.18, "C14": -0.23, "C16": -0.14, "C18": -0.08, "C20": -0.08, "C22": -0.06, "C24": 0.06, "C27": 0.06, "C30": -0.07, "O32": -0.87}, "work_function_eV": {"clean": 5.81, "with_it": 4.16}, "d_band_centre_of_the_bonded_atoms_when_clean_eV": -2.03, "largest_move_of_a_slab_atom_Å": 0.13, "wavenumbers_cm-1": "1506i 24 35 47 59 71 80 98 125 143 151 177 231 273 291 307 331 348 363 378 393 398 440 450 461 509 520 538 564 573 602 658 710 745 763 778 787 825 832 836 843 856 866 874 893 896 911 929 932 978 989 993 995 1004 1033 1044 1065 1102 1123 1127 1165 1181 1186 1216 1221 1223 1251 1252 1267 1283 1300 1309 1319 1382 1387 1397 1412 1419 1442 1448 2835 2891 2916 2927 2959 2969 2977 2980 2983 3033 3044 3047 3081 3091 3095 3101", "structure_Å": "Ir1 0.00 0.00 4.17; C2 4.00 1.51 2.32; H3 4.41 0.48 2.20; H4 3.70 2.63 1.60; H5 4.71 2.04 2.98; C6 2.60 1.43 2.95; H7 2.28 2.45 3.22; H8 2.68 0.86 3.90; C9 1.50 0.80 2.08; C10 0.10 1.31 2.30; H11 -0.13 2.36 2.51; C12 -0.88 0.23 2.15; H13 -1.95 0.30 2.32; C14 -0.12 -1.05 2.12; H15 -0.50 -2.00 2.49; C16 1.36 -0.72 2.05; H17 2.05 -1.31 2.67; C18 -0.84 -0.77 5.94; H19 -1.77 -1.33 5.89; C20 -0.84 0.68 5.95; H21 -1.77 1.25 5.93; C22 0.46 1.27 5.83; H23 0.50 2.34 5.62; C24 1.63 0.71 6.62; H25 1.54 1.04 7.67; H26 2.57 1.15 6.24; C27 1.67 -0.83 6.52; H28 2.57 -1.16 5.98; H29 1.72 -1.30 7.51; C30 0.46 -1.35 5.78; H31 0.48 -2.42 5.53; O32 3.26 3.90 1.46; Ir(s) 4.58 1.38 0.08; Ir(s) 1.81 1.34 0.01; Ir(s) -0.92 1.44 0.08; Ir(s) -0.89 -1.37 0.04; Ir(s) 1.85 -1.34 0.03; Ir(s) 1.79 4.12 0.10; Ir(s) 4.68 4.17 0.06"}}, "notes": ["Ir(EtCp)(chd)* is taken as it lands from the gas, with no full bond from its Ir to the slab. A form with one may be much lower, and may be the one in which it lands on another face.", "Whatever has over nine atoms other than H is in a wider cell than the rest. Each energy is taken against its own cell's clean slab."], "doubts": ["Some of these results are doubtful; see the notes after them."], "notes_on_the_results": {"doubts": ["Ir(cyclo[C(CH2CH2)CHCHCHCH])(chd)* has a ring that lies on the slab, and holds its Ir by only one carbon, so it's well on the way to splitting."]}, "run_times": ["a search for a fragment's poses with the learned potential PET-MAD (156 atoms): 2,145 s on 16 vCPUs (AMD EPYC).", "a search for a step's saddles with the learned potential PET-MAD (157 atoms): 6,677 s on 16 vCPUs (Intel Xeon).", "rev-vdW-DF2 search for a saddle and its ends in our DFT code, with the learned potential PET-MAD choosing the steps, 2 runs (157 atoms): 2,807 to 3,792 s each on 16 vCPUs (AMD EPYC).", "rev-vdW-DF2 relaxation of a slab in our DFT code (125 atoms): 186 s on 16 vCPUs (Intel Xeon).", "a run of our DFT code that needed more memory, 2 runs (125 to 157 atoms): 231 to 341 s each on 16 vCPUs (AMD EPYC, Intel Xeon).", "rev-vdW-DF2 single point on a slab in our DFT code, with a search for lower electronic states, 2 runs (125 to 157 atoms): 734 to 959 s each on 32 vCPUs (AMD EPYC).", "r²SCAN+rVV10 single point on a slab in our DFT code, with a search for lower electronic states, 2 runs (125 to 157 atoms): 1,051 to 1,129 s each on 16 vCPUs (Intel Xeon).", "optB88-vdW single point on a slab in our DFT code, with a search for lower electronic states, 2 runs (125 to 157 atoms): 213 to 424 s each on 16 vCPUs (AMD EPYC, Intel Xeon).", "RPBE single point on a slab in our DFT code, with a search for lower electronic states, 2 runs (125 to 157 atoms): 152 to 219 s each on 16 vCPUs (AMD EPYC).", "rev-vdW-DF2 single point on a slab in our DFT code, with a search for lower electronic states (125 atoms): 294 s on 16 vCPUs (Intel Xeon).", "searches for saddles and their ends with a learned potential, and not DFT (157 atoms): 23 s on one shared H100.", "rev-vdW-DF2 force constants of an adsorbate by finite differences in our DFT code, 6 runs (157 atoms): 1,557 to 4,549 s each on 16 vCPUs (AMD EPYC, Intel Xeon)."]}